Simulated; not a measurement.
{"formula": "CaYMg2Au4", "space_group": "R-3m", "property": "electric field gradients and quadrupole couplings", "method": {"name": "r²SCAN", "program": "dft", "known_error": "These runs use's own PAW data, which differ from the ground state's."}, "notes": ["The gradients are for atoms at rest. Vzz is the tensor's principal value of largest size. A coupling is the size of eQVzz/h, for the isotope's tabulated quadrupole moment Q (Stone, IAEA, INDC(NDS)-0833, 2021). A site's number counts its element's sites in the structure's order.", "Spin–orbit coupling is left out, which can move the gradients at and beside Au. In our tests it moved some heavy elements' by next to nothing, and Bi's in Bi₂Se₃ by over half."], "caution": "Some of these results are doubtful; see the notes after them.", "structure": {"cell": {"a": 4.893, "c": 23.85}, "sites": [["Ca", "3a", 0, 0, 0], ["Y", "3b", 0, 0, 0.5], ["Mg", "6c", 0, 0, 0.2511], ["Au", "6c", 0, 0, 0.1276], ["Au", "6c", 0, 0, 0.3763]], "relaxed_in": "r²SCAN", "starting_structure": "a calculated one from the Alexandria database"}, "values": {"sites": {"Ca": {"Vzz_1e21_V_per_m2": 0.21, "asymmetry": 0.0, "isotope": "43Ca", "quadrupole_coupling_size_MHz": 0.21, "highest_NQR_line_MHz": 0.045}, "Y": {"Vzz_1e21_V_per_m2": 0.51, "asymmetry": 0.0}, "Mg": {"Vzz_1e21_V_per_m2": -0.06, "asymmetry": 0.0, "isotope": "25Mg", "quadrupole_coupling_size_MHz": 0.274, "highest_NQR_line_MHz": 0.082}, "Au1": {"Vzz_1e21_V_per_m2": 1.05, "asymmetry": 0.0, "Vzz_axis": "along c (along its bonds to Ca and Mg)", "isotope": "197Au", "quadrupole_coupling_size_MHz": 13.9, "highest_NQR_line_MHz": 6.93}, "Au2": {"Vzz_1e21_V_per_m2": 1.55, "asymmetry": 0.0, "Vzz_axis": "along c (along its bonds to Mg and Y)", "isotope": "197Au", "quadrupole_coupling_size_MHz": 20.5, "highest_NQR_line_MHz": 10.3}}}, "ground_state": {"method": "r²SCAN", "program": "dft", "energy_above_hull_meV_per_atom": 34, "magnetic_order": "none"}, "notes_on_the_results": {"notes": ["At Au2, a coarser mesh of k-points changes the gradient by 9%.", "By Löwdin's projections in the DFT code, Au1's d orbitals hold 9.70 electrons, and dxy + dx²−y² − (dxz + dyz)/2 − dz² is −0.02, with z along the axis of Vzz; Au2's d orbitals hold 9.74 electrons, and dxy + dx²−y² − (dxz + dyz)/2 − dz² is +0.02, with z along the axis of Vzz. These counts move charge from anions to cations, so they compare only between sites with like neighbours, and to about 0.03 electron. A positive imbalance makes Vzz more positive, but uneven p orbitals, which aren't counted, often outweigh it.", "The gradient at Au1 and Au2 is less sure than the known error says. Those of linear gold(I) were 11 to 38% too small, and those of square-planar gold(III) up to 1.9 mm/s off, most of all where the measured one is near zero.", "At Ca, Y and Mg, a coarser mesh of k-points may change the gradient by up to a quarter, or by 0.04 × 10²¹ V/m² where it is small."]}, "run_times": {"this_property": ["r²SCAN single point with electric field gradients (8 atoms, 2,704 k-points): 61 s on 4 vCPUs (Intel Xeon).", "r²SCAN single point with electric field gradients on a coarser k-mesh as a check (8 atoms, 1,323 k-points): 1.8 min on 4 vCPUs (Intel Xeon).", "r²SCAN single point (8 atoms, 500 k-points): 18 s on 4 vCPUs (AMD EPYC).", "Together these used 12 vCPU-minutes."]}}